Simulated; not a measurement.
{"series": "Capture at the (+3/+2) level of H_i in bixbyite In₂O₃, alone and with a neighbouring defect", "what_changes": "the neighbour", "about": "These values are gathered from the members' own records, and the series may have further members that aren't given here. A pair of members is compared in the methods that have both. The methods disagree on it if two put it in opposite orders, each by more than any stated margin, and it's otherwise too close to tell if one is within that margin. Signs are counted likewise. A percentage is null where the mean size is within the margin. Agreement between methods doesn't show that they're right.", "quantities": [{"quantity": "the level above the valence band, in eV", "methods_and_checks": ["DFT, in supercells of 120 to 224 sites, with the screened hybrid HSE06, r²SCAN with 1/ε∞ of exact exchange (DD-r²SCAN), the middle-range hybrid HISS and plain r²SCAN. Each has its own band edges and its own curves, along the line between the two charges' minima. A small v is a vacancy. HSE06's levels passed their lab check, missing 55 measured ones, mostly in Si, Ge and GaN, by 0.13 eV on average (10% of the gap), while HISS's and r²SCAN's failed it. HSE06's differences within a host missed by 0.14 eV, nearly their own mean size, its only three in oxides were about 0.4 eV too shallow, and no gate oxide or silicon nitride was checked."], "members": [{"member": "v_O–H_i", "note": "+2 is never the stable charge. Its own record has further notes.", "HSE06": 2.27, "DD-r²SCAN": 2.79, "HISS": 2.97, "r²SCAN": 1.43}, {"member": "Mo_In–H_i", "note": "It lies on site 2 of In's 2 kinds (6 O at a mean 2.19 Å in the crystal). Its own record has further notes.", "HSE06": 2.0, "DD-r²SCAN": 2.29, "HISS": 2.25, "r²SCAN": 1.38}], "agreement": {"margin": 0.03, "all methods": {"on_each_member's_sign": {"agree": 2, "disagree": 0}, "on_each_pair's_order": {"agree": 1, "disagree": 0}}, "DD-r²SCAN against HSE06": {"on_each_member's_sign": {"agree": 2, "disagree": 0}, "on_each_pair's_order": {"agree": 1, "disagree": 0}, "mean_difference": 0.405, "mean_absolute_difference_as_percent_of_the_mean_size": 19.0, "mean_absolute_difference_in_changes_between_members_as_percent_of_their_mean_size": 85.2}, "HISS against HSE06": {"on_each_member's_sign": {"agree": 2, "disagree": 0}, "on_each_pair's_order": {"agree": 1, "disagree": 0}, "mean_difference": 0.475, "mean_absolute_difference_as_percent_of_the_mean_size": 22.2, "mean_absolute_difference_in_changes_between_members_as_percent_of_their_mean_size": 166.7}, "r²SCAN against HSE06": {"on_each_member's_sign": {"agree": 2, "disagree": 0}, "on_each_pair's_order": {"agree": 1, "disagree": 0}, "mean_difference": -0.73, "mean_absolute_difference_as_percent_of_the_mean_size": 34.2, "mean_absolute_difference_in_changes_between_members_as_percent_of_their_mean_size": 81.5}}}, {"quantity": "the mean of the two charges' relaxation energies, in eV", "methods_and_checks": ["DFT, in supercells of 120 to 224 sites, with the screened hybrid HSE06, r²SCAN with 1/ε∞ of exact exchange (DD-r²SCAN), the middle-range hybrid HISS and plain r²SCAN. Each has its own band edges and its own curves, along the line between the two charges' minima. A small v is a vacancy. These missed their lab check: 20 in HSE06, mostly in GaN, were too large by 0.17 eV on average (53% of their mean), as an offset and not a factor, though changes within a host were good to 28%."], "members": [{"member": "v_O–H_i", "note": "+2 is never the stable charge. Its own record has further notes. HSE06's, DD-r²SCAN's, HISS's and r²SCAN's rest on an extended curve."}, {"member": "Mo_In–H_i", "note": "It lies on site 2 of In's 2 kinds (6 O at a mean 2.19 Å in the crystal). Its own record has further notes. HSE06's and r²SCAN's rest on an extended curve.", "HSE06": 1.05, "DD-r²SCAN": 1.12, "HISS": 1.21, "r²SCAN": 0.82}]}, {"quantity": "the classical barrier to capturing an electron, in eV, where the level is in the gap and the curves give one under 2.5", "methods_and_checks": ["DFT, in supercells of 120 to 224 sites, with the screened hybrid HSE06, r²SCAN with 1/ε∞ of exact exchange (DD-r²SCAN), the middle-range hybrid HISS and plain r²SCAN. Each has its own band edges and its own curves, along the line between the two charges' minima. A small v is a vacancy. These missed their lab check: half of 16 in HSE06 were 0.12 to 2.3 eV where the measured activation energy is under 0.09, so a high one doesn't show that the real capture is slow."], "members": [{"member": "v_O–H_i", "note": "+2 is never the stable charge. Its own record has further notes. HSE06's, DD-r²SCAN's, HISS's and r²SCAN's rest on an extended curve.", "HSE06": 0.0, "DD-r²SCAN": 0.03, "HISS": 0.0, "r²SCAN": 0.0}, {"member": "Mo_In–H_i", "note": "It lies on site 2 of In's 2 kinds (6 O at a mean 2.19 Å in the crystal). Its own record has further notes. HSE06's, DD-r²SCAN's and r²SCAN's rest on an extended curve.", "HSE06": 0.05, "DD-r²SCAN": 0.0, "HISS": 0.0, "r²SCAN": 0.08}], "agreement": {"margin": 0.03, "all methods": {"on_each_member's_sign": {"agree": 0, "disagree": 0, "too_close_to_tell": 2}, "on_each_pair's_order": {"agree": 0, "disagree": 0, "too_close_to_tell": 1}}, "DD-r²SCAN against HSE06": {"on_each_member's_sign": {"agree": 0, "disagree": 0, "too_close_to_tell": 2}, "on_each_pair's_order": {"agree": 0, "disagree": 0, "too_close_to_tell": 1}, "mean_difference": -0.01, "mean_absolute_difference_as_percent_of_the_mean_size": null, "mean_absolute_difference_in_changes_between_members_as_percent_of_their_mean_size": 160.0}, "HISS against HSE06": {"on_each_member's_sign": {"agree": 0, "disagree": 0, "too_close_to_tell": 2}, "on_each_pair's_order": {"agree": 0, "disagree": 0, "too_close_to_tell": 1}, "mean_difference": -0.025, "mean_absolute_difference_as_percent_of_the_mean_size": null, "mean_absolute_difference_in_changes_between_members_as_percent_of_their_mean_size": 100.0}, "r²SCAN against HSE06": {"on_each_member's_sign": {"agree": 1, "disagree": 0, "too_close_to_tell": 1}, "on_each_pair's_order": {"agree": 1, "disagree": 0}, "mean_difference": 0.015, "mean_absolute_difference_as_percent_of_the_mean_size": null, "mean_absolute_difference_in_changes_between_members_as_percent_of_their_mean_size": 60.0}}}, {"quantity": "the classical barrier to capturing a hole, in eV, where the level is in the gap and the curves give one under 2.5", "methods_and_checks": ["DFT, in supercells of 120 to 224 sites, with the screened hybrid HSE06, r²SCAN with 1/ε∞ of exact exchange (DD-r²SCAN), the middle-range hybrid HISS and plain r²SCAN. Each has its own band edges and its own curves, along the line between the two charges' minima. A small v is a vacancy. These missed their lab check: half of 16 in HSE06 were 0.12 to 2.3 eV where the measured activation energy is under 0.09, so a high one doesn't show that the real capture is slow."], "members": [{"member": "v_O–H_i", "note": "+2 is never the stable charge. Its own record has further notes."}, {"member": "Mo_In–H_i", "note": "It lies on site 2 of In's 2 kinds (6 O at a mean 2.19 Å in the crystal). Its own record has further notes. HSE06's, DD-r²SCAN's, HISS's and r²SCAN's rest on an extended curve.", "r²SCAN": 0.08}]}]}